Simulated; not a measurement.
{"reaction": "SbH2(SiMe3) → SbH2 + SiMe3", "what": "Loss of SiMe3 from dihydrido(trimethylsilyl)antimony as a radical, in the gas", "ligands": {"SiMe3": "trimethylsilyl"}, "about": "Each species is calculated as one uncharged molecule in vacuum, in its lowest form found, whatever its form in a real solid, liquid or vapour. Molecules are chosen to fill series, and some have never been made.", "series": ["Loss of SiMe3 from MH2(SiMe3) as a radical, in the gas", "Loss of X from SbH2X as a radical, in the gas", "Loss of SiMe3 from Sb(SiMe3)Z2 as a radical, in the gas"], "method": {"program": "The DFT code, in Gaussian basis sets, with all electrons and scalar relativity (X2C).", "structures": "Shapes, conformers and spins were searched with the learned potential OrbMol-v2. The lowest few of each spin were then relaxed in PBE0-D3(BJ), which also gave the harmonic vibrations. That used x2c-TZVPPall on C and H, and the energies' basis on other atoms.", "energies": "Single points on those structures, each with a search for lower electronic states, in x2c-TZVPPall (quadruple zeta from K on) with added diffuse functions, and with no counterpoise correction. Open shells are unrestricted, and so is a singlet where that lowers it. Each species has the spin that is lowest in ωB97M-V, which is the main method. ωB97M(2) is a double hybrid.", "CCSD(T)": "On restricted Hartree–Fock orbitals, in x2c-TZVPPall, plus MP2's change on going to x2c-QZVPPall with added diffuse functions. Hf to Hg instead have cc-pwCVTZ-PP and cc-pwCVQZ-PP, with core potentials. The valence is correlated, with any shells just under it, and the rest is frozen. It isn't extrapolated to a complete basis.", "thermal_terms": "An ideal gas at 1 bar, of rigid rotors with PBE0-D3(BJ)'s unscaled harmonic vibrations. The entropy of modes under about 100 cm⁻¹ is damped by Grimme's formula. Only one conformer counts, so entropies and free energies of floppy molecules are rough. All the methods share these terms, and the spin–orbit shift.", "charges_and_bond_orders": "Intrinsic charges and spin populations come from the DFT code's own form of intrinsic atomic orbitals, and bond orders are Wiberg–Mayer indices in similar orbitals.", "spin_orbit_coupling": "Its shift is that of self-consistent two-component PBE0, in a triple-zeta basis with spin–orbit core potentials on heavy atoms. A light degenerate radical has its first-order lowering instead, and a free F, Cl or Br atom has its hydride's shift plus that lowering (an atom's from the DFT code's built-in PBE atom)."}, "check_against_measurements": "On 36 measured main-group bond enthalpies (nearly all to H, halogens or alkyls, and none of them to Ga or In), ωB97M-V is off by a mean of 10 kJ/mol (3.1%), and passes the marks that were set beforehand. Its changes between like molecules are 18% off, and 40 of the 40 clear ones have the right sign. The other methods' mean errors are PBE0-D3(BJ) 4.7% on 39, r²SCAN-D4 5.4% on 39, ωB97M(2) 3.3%, CCSD(T) 3.3% on 38. Cases that the two ωB97M functionals were probably fitted to don't count for those.", "check_of_the_search": "Of 139 random reactions that were searched again, with 2.5 times the effort and other random starts, 0 of 263 species and 2 of 32 saddles came out over 4 kJ/mol lower. The largest fall in a barrier was 41 kJ/mol (13%). The reaction enthalpies moved by a mean of 0.1 kJ/mol (0.04%). That leaves out 1 whose repeat hadn't ended.", "products_less_reactants": {"enthalpy_at_298_K_kJ_per_mol": {"ωB97M-V": 257.7, "PBE0-D3(BJ)": 251.6, "r²SCAN-D4": 238.8, "ωB97M(2)": 261.4, "CCSD(T)": 256.2}, "agreement": "The 5 values agree on its sign. They span 23 kJ/mol, or 9% of ωB97M-V's.", "its_parts_kJ_per_mol": {"ωB97M-V electronic energy": 267.3, "spin–orbit shift": -0.7, "PBE0-D3(BJ) zero-point energy": -11.2, "heating to 298 K": 2.2}, "PBE0-D3(BJ)_entropy_at_298_K_J_per_mol_K": 156, "ωB97M-V_Gibbs_energy_at_1_bar_kJ_per_mol": {"298 K": 211, "500 K": 179, "700 K": 148}, "D3(BJ)_dispersion's_part_of_PBE0's_value_kJ_per_mol": 12.5}, "the_broken_bond_in_PBE0-D3(BJ)": {"ligand": "SiMe3", "distances_Å": {"Sb–Si": 2.587}, "bond_order": 0.94, "relaxed_force_constant_N_per_m": 132, "ligand's_intrinsic_charge_e": 0.1, "ligand's_Bader_charge_e": 0.18, "electronic_energy_to_part_the_unrelaxed_fragments_kJ_per_mol": 260, "their_relaxation_afterwards_kJ_per_mol": {"the rest": 0, "the ligand": 0}}, "ceilings_on_the_rate": {"method": "A rough ceiling, as no path was searched: the equilibrium constant, times the rate at which the two products would rejoin if every collision of hard spheres 5 Å across did so, and at most kT/h. A barrier to rejoining, a change of spin or the need to line up makes the real rate lower, perhaps by powers of ten. It's the forward rate alone, in the high-pressure limit, so a small molecule at a reactor's pressure can be far slower, and a surface far faster. The rates aren't checked against measurements, and an error of 10 kJ/mol changes one 8-fold at 300 °C. The methods share their entropies, whose error can be tenfold too, and isn't in the spread.", "200 °C": {"log10_of_the_rate_per_s": {"ωB97M-V": -10.5, "PBE0-D3(BJ)": -9.8, "r²SCAN-D4": -8.4, "ωB97M(2)": -10.9, "CCSD(T)": -10.3}, "spread_across_methods_in_powers_of_ten": 2.5, "in_ωB97M-V": {"set_by": "the products' parting", "ΔH_kJ_per_mol": 256, "log10_of_the_prefactor_of_exp(−ΔH/RT)_per_s": 17.8}}, "300 °C": {"log10_of_the_rate_per_s": {"ωB97M-V": -5.6, "PBE0-D3(BJ)": -5.0, "r²SCAN-D4": -3.8, "ωB97M(2)": -5.9, "CCSD(T)": -5.4}, "spread_across_methods_in_powers_of_ten": 2.1, "in_ωB97M-V": {"set_by": "the products' parting", "ΔH_kJ_per_mol": 255, "log10_of_the_prefactor_of_exp(−ΔH/RT)_per_s": 17.6}}, "400 °C": {"log10_of_the_rate_per_s": {"ωB97M-V": -2.1, "PBE0-D3(BJ)": -1.6, "r²SCAN-D4": -0.7, "ωB97M(2)": -2.4, "CCSD(T)": -2.0}, "spread_across_methods_in_powers_of_ten": 1.8, "in_ωB97M-V": {"set_by": "the products' parting", "ΔH_kJ_per_mol": 253, "log10_of_the_prefactor_of_exp(−ΔH/RT)_per_s": 17.5}}}, "species": [{"species": "SbH2(SiMe3)", "name": "dihydrido(trimethylsilyl)antimony", "formula": "C3H11SbSi", "spin": "singlet", "starts_relaxed": {"by the learned potential": 24, "by DFT, until clearly higher": 1}, "in_PBE0-D3(BJ)": {"bonds_to_the_centre": [{"ligand": "H", "count": 2, "distances_Å": {"Sb–H": 1.71}, "bond_order": 0.98, "relaxed_force_constant_N_per_m": 223, "ligand's_intrinsic_charge_e": -0.09}, {"ligand": "SiMe3", "count": 1, "distances_Å": {"Sb–Si": 2.587}, "bond_order": 0.94, "relaxed_force_constant_N_per_m": 132, "ligand's_intrinsic_charge_e": 0.1}], "angles_degrees": {"H–Sb–H": [92], "H–Sb–Si": [91, 92]}, "centre's_charge_e": {"intrinsic": 0.09, "Bader": 0.47}, "dipole_moment_D": 1.57, "highest_filled_level_eV": -6.61, "orbital_gap_eV": 6.17, "zero_point_energy_kJ_per_mol": 327.0, "entropy_at_298_K_J_per_mol_K": 415, "strongest_harmonic_infrared_bands_[cm⁻¹,km/mol]": [[488, 32], [861, 323], [1270, 70], [1949, 280], [3123, 24]], "atoms_Å": "Sb 0.000 0.000 0.000; H 0.703 -1.557 0.086; H -1.214 -0.556 -1.069; C -0.399 -0.407 3.582; Si -1.490 -0.486 2.058; C -2.804 0.850 2.142; C -2.294 -2.173 1.929; H 0.078 0.571 3.678; H -0.992 -0.583 4.484; H 0.388 -1.163 3.545; H -3.443 0.696 3.016; H -2.357 1.842 2.222; H -3.440 0.835 1.255; H -2.919 -2.367 2.806; H -1.542 -2.961 1.866; H -2.925 -2.238 1.040"}}, {"species": "SbH2", "name": "antimony dihydride", "formula": "H2Sb", "spin": "doublet", "⟨S²⟩_in_ωB97M-V": 0.754, "starts_relaxed": {"by the learned potential": 8, "by DFT, until clearly higher": 3}, "in_PBE0-D3(BJ)": {"bonds_to_the_centre": [{"ligand": "H", "count": 2, "distances_Å": {"Sb–H": 1.712}, "bond_order": 0.99, "relaxed_force_constant_N_per_m": 225, "ligand's_intrinsic_charge_e": -0.09}], "angles_degrees": {"H–Sb–H": [90]}, "centre's_charge_e": {"intrinsic": 0.17, "Bader": 0.66}, "centre's_intrinsic_spin_population": 1.05, "dipole_moment_D": 0.24, "highest_filled_level_eV": -6.38, "orbital_gap_eV": 3.27, "zero_point_energy_kJ_per_mol": 28.4, "entropy_at_298_K_J_per_mol_K": 235, "strongest_harmonic_infrared_bands_[cm⁻¹,km/mol]": [[839, 34], [1955, 329]], "atoms_Å": "Sb 0.000 0.000 0.000; H -0.379 -0.362 1.630; H 1.387 -0.999 0.090"}}, {"species": "SiMe3", "name": "trimethylsilyl radical", "formula": "C3H9Si", "smiles": "C[Si](C)C", "spin": "doublet", "⟨S²⟩_in_ωB97M-V": 0.751}], "run_times": ["search over shapes, conformers and spins, with the learned potential OrbMol-v2, 3 runs (3 to 16 atoms): 14 to 70 s each on 4 vCPUs (AMD EPYC).", "PBE0-D3(BJ) relaxations and vibrations, in the DFT code (16 atoms): 121 s on 8 vCPUs (AMD EPYC).", "single points in four functionals, with PBE0's charges and bond orders, in the DFT code (16 atoms): 92 s on 8 vCPUs (AMD EPYC).", "PBE0-D3(BJ) relaxations and vibrations, in the DFT code, 2 runs (3 to 13 atoms): 36 to 41 s each on 4 vCPUs (AMD EPYC).", "single points in four functionals, with PBE0's charges and bond orders, in the DFT code, 2 runs (3 to 13 atoms): 16 to 38 s each on 4 vCPUs (AMD EPYC).", "PBE0 single points without and with spin–orbit coupling, in the DFT code, 3 runs (3 to 16 atoms): 6 to 22 s each on 4 vCPUs (AMD EPYC).", "CCSD(T) in a triple-zeta basis, and MP2 in a quadruple-zeta one, in the DFT code, 2 runs (13 to 16 atoms): 49 to 102 s each on 16 vCPUs (AMD EPYC).", "CCSD(T) in a triple-zeta basis, and MP2 in a quadruple-zeta one, in the DFT code (3 atoms): 6 s on 4 vCPUs (AMD EPYC).", "PBE0-D3(BJ) single points of the two unrelaxed fragments, in the DFT code (3 atoms): 7 s on 4 vCPUs (AMD EPYC)."]}